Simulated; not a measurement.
{"fragment": "Si3H8", "formula": "Si3H8", "covered_by": "Cl*, 12 in the cell, or 8.9 a nm²", "face": "Mo₃Si(110)", "about": "Part of a network of reactions for the thermal atomic layer deposition of Mo3Si on itself. The slab was cut from the crystal at rev-vdW-DF2's lattice (a = 4.891 Å), and is 6.7 Å thick, with its lowest 44% of atoms held and Si outermost. In rev-vdW-DF2 it had the lowest surface energy of 15 endings of 5 low-index faces that aren't polar, each in its smallest cell, at chemical potentials midway between those of the film's equilibria with its two neighbouring solids. In rev-vdW-DF2's tests of this slab with Cl, CO and an adatom, a finer k-mesh than the energies' moved an energy of adsorption by up to 0.008 eV (0.5%), a wider cell (where the site was the same) by 0.005 eV (0.3%), and more held layers by 0.05 eV (3.1%), where the percentages are of those energies' mean size.", "method": "Plane-wave PAW DFT in our DFT code. rev-vdW-DF2 made the structures and vibrations, from starts that learned potentials proposed, and r²SCAN+rVV10, optB88-vdW and RPBE are single points on those structures. optB88-vdW is close kin to rev-vdW-DF2, so their agreement shows little. RPBE has no dispersion, so it binds large fragments too weakly, to the slab and to each other. A star marks what is adsorbed. Energies are electronic, with no zero-point energy unless they say so. PET-MAD ran with D3 dispersion. The slab is Mo48Si24, with its lowest 32 atoms held, in a cell of 1.35 nm² by 27.5 Å, with a dipole correction. Its k-mesh is 2×2 shifted for structures and 3×3 shifted for energies, which are extrapolated from a Gaussian smearing of 0.2 eV. Each energy had a search for lower electronic states. rev-vdW-DF2's also tested for a magnet, and the other methods have spin only where it found one. In a bond or a structure the slab's atoms are marked (s) and the layer's (l), and z is from the slab's highest atom under the layer alone. Atoms count as bonded within 1.22 times the sum of their covalent radii plus 0.1 Å, and hollows of different stacking aren't told apart. Wavenumbers are with the slab held still, so by the reduced mass the stretch of a bond to one of its atoms is too low, by up to about half where that atom is much the lighter. The layer is held still too, so the stretch of a heavy atom's bond to one of its light atoms can be several times too low. The layer's copies are spectators, and whatever the equation names is added to them. Every structure has that same count, which stay whole on the slab but are arranged anew, and its energy is taken against the layer alone, as its own search arranged it, which needn't be the lowest way. What is added can squeeze the spectators into the rest of a small cell, which can cost more than on a wide face at this coverage. Only a metal atom that is added, bare or in a complex, may bond to spectators, and not if one of its ligands is their like. Any other bond to one counts as another species, and so as another step. Whether such a layer would form, or last at a process's temperature, isn't tested here.", "the_layer_alone_in_rev-vdW-DF2": {"copies_by_their_bonds": {"Cl to 1 Mo": 4, "Cl to 1 Si": 4, "Cl to 1 Mo and 1 Si": 4}}, "known_errors": ["Against 9 binding energies of H, O and small molecules on Ru, Rh and Ir, derived from measurements, the mean absolute error was 0.33 eV (29% of the mean size) in rev-vdW-DF2, 0.49 (43%) in r²SCAN+rVV10, 0.33 (29%) in optB88-vdW and 0.29 (25%) in RPBE. In rev-vdW-DF2, all of them were too strong. RPBE's error is mostly that of NH₃ and two alkanes, which it binds too weakly or not at all. In rev-vdW-DF2, 7 differences between them of over 0.2 eV (0.61 on average) were 25% off, and 100% had the right sign. So rev-vdW-DF2 missed our pass mark (0.2 eV and 25%, with differences under 50% off and 85% right in sign). Trends between faces are barely tested. No measured case had a halogen, a precursor or a large ligand, or was on Mo or a compound.", "That check is of clean faces. Among spectators only two values were checked, water's binding among O on Ru and CO's barrier to burning among O on Rh (with 0.44 of a layer, against the measured 0.5), and the mean absolute error was 0.18 eV (20% of the mean size) in rev-vdW-DF2, 0.33 (37%) in r²SCAN+rVV10, 0.18 (21%) in optB88-vdW and 0.27 (30%) in RPBE. These are too few for a pass.", "A lower arrangement may exist. A fragment that is no step's reactant has seldom had such a start.", "Of 161 random states and tops on covered faces, a search twice as long from another seed found one lower by over 0.1 eV for 29 (18%), by 1.12 eV at most, and only a higher one for 25. It found one for 1 of the 2 that had none.", "In 14 random cases with no spin in the narrower cells, VASP's r²SCAN+rVV10 gave the saddles' heights over their two ends within 0.008 eV of this program's on average (1.0% of their mean size), and 0.04 eV at worst."], "search": "The learned potential PET-MAD relaxed 56 starts, and then 48 changes to the lowest. The starts brought the free molecule down onto the layer or into a hole in it, or took its poses from the clean face, so a lower form may lie behind a barrier. Some were set aside, as a spectator rose out of contact with the slab (2 starts); it broke up (1 start). Another learned potential relaxed the lowest again. DFT relaxed 5 of the proposed structures.", "reaction": "Si3H8(g) → Si3H8*", "its_energy_eV": {"covered": {"rev-vdW-DF2": -0.38, "r²SCAN+rVV10": -0.46, "optB88-vdW": -0.49, "RPBE": 0.18, "range": "0.67 eV, 177% of their mean size (0.11 eV without RPBE)", "signs": "differ, but only by RPBE's"}, "clean": {"rev-vdW-DF2": -2.16, "r²SCAN+rVV10": -2.26, "optB88-vdW": -1.95, "RPBE": -0.95}}, "rise_from_the_clean_face_eV": {"rev-vdW-DF2": 1.78, "r²SCAN+rVV10": 1.8, "optB88-vdW": 1.46, "RPBE": 1.12, "range": "0.68 eV, 44% of their mean size (0.34 eV without RPBE)", "signs": "agree"}, "in_rev-vdW-DF2": {"bonded": "it lies clear of the slab", "bonded_on_the_clean_face": "Si to 1 Mo; H to 1 Mo (×3); Si to 2 Mo and 2 Si", "bonds_to_the_slab_Å": "none, and the nearest contact is 4.06 Å", "own_bonds_Å": {"Si1–H2": 1.5, "Si1–H3": 1.49, "Si1–H4": 1.49, "Si1–Si5": 2.35, "Si5–H6": 1.5, "Si5–H7": 1.5, "Si5–Si8": 2.35, "Si8–H9": 1.49, "Si8–H10": 1.49, "Si8–H11": 1.5}, "bader_charge_e": 0.02, "bader_charges_e": {"Si1": 1.93, "Si5": 1.29, "Si8": 1.94}, "work_function_eV": {"the_layer_alone": 5.84, "with_it": 5.81}, "wavenumbers_cm-1": "27 36 38 51 61 84 104 124 132 320 373 408 427 449 548 571 681 689 845 861 900 913 917 919 924 2129 2138 2142 2145 2152 2154 2155 2161", "to_the_nearest_spectators_Å": ["H2–Cl(l) 3.05", "H2–Cl(l) 3.20", "H6–Cl(l) 3.21"], "structure_Å": "Si1 0.00 0.00 5.01; H2 -0.78 0.08 3.73; H3 -0.97 -0.05 6.14; H4 0.79 -1.27 5.00; Si5 1.39 1.88 5.23; H6 2.45 1.86 4.17; H7 2.08 1.81 6.56; Si8 0.15 3.86 5.12; H9 -0.56 4.08 6.42; H10 -0.88 3.78 4.04; H11 1.03 5.04 4.85; Cl(l) -1.04 2.11 1.48; Cl(l) -2.20 -1.90 1.67; Cl(l) 4.75 2.63 2.08"}, "notes": ["Si3H8* is bound differently on the clean face (Si to 1 Mo; H to 1 Mo (×3); Si to 2 Mo and 2 Si), so the two faces' values are of unlike states."], "doubts": ["Some of these results are doubtful; see the notes after them."], "notes_on_the_results": {"doubts": ["On PET-MAD 9 of 48 starts of Si3H8* on the clean face broke up, so it may split as it lands. Its state is only the lowest that stayed whole."]}, "run_times": ["a search for a fragment's layers with the learned potential PET-MAD (92 atoms): 3,029 s on 16 vCPUs (AMD EPYC).", "anneals by molecular dynamics, and relaxations with a learned potential, and not DFT (84 atoms): 100 s on one shared H100.", "relaxations with a learned potential, and not DFT, 2 runs (84 to 95 atoms): 1 to 2 s each on one shared H100.", "rev-vdW-DF2 relaxation of a slab in our DFT code, 10 runs (84 to 95 atoms): 59 to 556 s each on 16 vCPUs (AMD EPYC, Intel Xeon).", "rev-vdW-DF2 single point on a slab in our DFT code, with a search for lower electronic states, 7 runs (84 to 95 atoms): 27 to 433 s each on 16 vCPUs (AMD EPYC, Intel Xeon).", "a search for a fragment's poses with the learned potential PET-MAD (83 atoms): 602 s on 16 vCPUs (AMD EPYC).", "a search for a fragment's poses among spectators with the learned potential PET-MAD (95 atoms): 1,386 s on 16 vCPUs (Intel Xeon).", "r²SCAN+rVV10 single point on a slab in our DFT code, with a search for lower electronic states, 4 runs (84 to 95 atoms): 141 to 259 s each on 16 vCPUs (AMD EPYC, Intel Xeon).", "optB88-vdW single point on a slab in our DFT code, with a search for lower electronic states, 4 runs (84 to 95 atoms): 58 to 156 s each on 16 vCPUs (AMD EPYC, Intel Xeon).", "RPBE single point on a slab in our DFT code, with a search for lower electronic states, 4 runs (84 to 95 atoms): 47 to 71 s each on 16 vCPUs (AMD EPYC, Intel Xeon).", "rev-vdW-DF2 force constants of an adsorbate by finite differences in our DFT code, 2 runs (95 atoms): 993 to 1,123 s each on 16 vCPUs (Intel Xeon).", "rev-vdW-DF2 relaxation with a molecule's height held in our DFT code, with the learned potential PET-MAD choosing the steps (95 atoms): 90 s on 16 vCPUs (AMD EPYC)."]}